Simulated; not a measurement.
{"formula": "Ba7Cl2F12", "space_group": "P-6", "property": "Seebeck coefficient against doping and temperature", "of": {"carriers": "electrons"}, "method": {"name": "Boltzmann equation at a constant relaxation time, on HSE06's bands with spin–orbit coupling, as our own script fitted them to its levels and r²SCAN's", "program": "The DFT code and BoltzTraP2 26.3.1", "known_error": "In our only tests with gaps over 1 eV in r²SCAN, on three oxides and TiCoSb, whose gaps reach 2.2 eV, it fell short of all 14 measured coefficients, typically by a third. Our checks add no k-points between the lines that a note describes, so a value can occasionally be off by several times what they show, above all where many bands cross near an edge, as in a supercell."}, "notes": ["Each mass is that of one parabolic band with as many electrons and the same conductivity or Seebeck coefficient.", "The values without an axis are for grains of all orientations side by side.", "While one sign of carrier conducts, the coefficient depends on how the relaxation time changes with energy, and not on its length. The second set of values has scattering in proportion to the density of states, which in doped crystals missed measurements by more, nearly always falling short, and sometimes had the wrong sign.", "The highest power factor is sought among the dopings of 10¹⁷ to 10²¹ per cm³ that give the coefficient the carriers' own sign, and leave the Fermi level within 0.5 eV of the gap.", "Doping only moves the Fermi level in the static crystal's bands, which is crude at 10²¹ per cm³. Phonon drag and polarons are left out, and whether the crystal can be so doped or so heated isn't calculated.", "The remaining notes are on the crystal's structure and ground state.", "The gap of a halide in r²SCAN is typically 25 to 35% too narrow, by our tests."], "values": {"net_doping_per_cm3": [1e+18, 1e+19, 1e+20, 1e+21], "seebeck_coefficient_microvolt_per_K": {"300 K": [-436, -243, -87, -7], "600 K": [-527, -330, -149, -25], "900 K": [-577, -380, -190, -48]}, "seebeck_coefficient_with_scattering_by_density_of_states_microvolt_per_K": {"300 K": [-390, -200, -57, -22], "600 K": [-477, -282, -107, -21], "900 K": [-527, -330, -144, -23]}, "seebeck_coefficient_by_axis_microvolt_per_K": {"a": {"300 K": [-435, -242, -85, 26], "600 K": [-523, -326, -143, 17], "900 K": [-567, -369, -176, -7]}, "c": {"300 K": [-437, -244, -89, -22], "600 K": [-532, -335, -156, -44], "900 K": [-589, -392, -204, -67]}}, "conductivity_over_relaxation_time_1e18_per_ohm_m_s": {"300 K": [0.044, 0.44, 4.2, 26], "600 K": [0.042, 0.42, 4.1, 26], "900 K": [0.04, 0.4, 3.9, 25]}, "conductivity_over_relaxation_time_by_axis_1e18_per_ohm_m_s": {"a": {"300 K": [0.036, 0.36, 3.4, 12], "600 K": [0.034, 0.34, 3.2, 12], "900 K": [0.031, 0.31, 2.9, 12]}, "c": {"300 K": [0.06, 0.6, 5.9, 53], "600 K": [0.059, 0.59, 5.8, 53], "900 K": [0.058, 0.58, 5.7, 52]}}, "fermi_level_above_the_conduction_band_bottom_eV": {"300 K": [-0.06, 0.0, 0.11, 0.47], "600 K": [-0.19, -0.06, 0.09, 0.48], "900 K": [-0.33, -0.15, 0.06, 0.47]}, "conductivity_mass_in_electron_masses": {"300 K": [0.64, 0.64, 0.67, 1.1], "600 K": [0.66, 0.67, 0.69, 1.1], "900 K": [0.7, 0.71, 0.73, 1.1]}, "seebeck_mass_in_electron_masses": {"300 K": [0.64, 0.64, 0.66, null], "600 K": [0.65, 0.65, 0.65, 0.42], "900 K": [0.64, 0.64, 0.63, 0.54]}, "highest_power_factor_over_relaxation_time_1e10_W_per_m_K2_s": {"300 K": 3.4, "600 K": 9.1, "900 K": 14}, "doping_at_that_power_factor_per_cm3": {"300 K": 5e+19, "600 K": 1e+20, "900 K": 2e+20}, "seebeck_coefficient_at_that_power_factor_microvolt_per_K": {"300 K": -130, "600 K": -141, "900 K": -158}, "gap_of_these_bands_eV": 7.57}, "structure": {"cell": {"a": 10.638, "c": 4.166}, "sites": [["Ba", "1a", 0, 0, 0], ["Ba", "3j", 0.409, 0.1095, 0], ["Ba", "3k", 0.1128, 0.7112, 0.5], ["Cl", "1c", "1/3", "2/3", 0], ["Cl", "1f", "2/3", "1/3", 0.5], ["F", "3j", 0.1217, 0.2767, 0], ["F", "3j", 0.4314, 0.3688, 0], ["F", "3k", 0.0494, 0.4358, 0.5], ["F", "3k", 0.2159, 0.1179, 0.5]], "relaxed_in": "r²SCAN", "starting_structure": "a calculated one from the Materials Project"}, "ground_state": {"method": "r²SCAN", "program": "dft", "energy_above_hull_meV_per_atom": 2, "magnetic_order": "none"}, "notes_on_the_results": {"notes": ["The bands are r²SCAN's, corrected by a fit to HSE06's own levels at 36 k-points. Near the edges the fit misses a point that is left out of it by about 3 meV, on average.", "The bands have a gap of 7.57 eV, against a gap of 6.67 eV in r²SCAN with spin–orbit coupling.", "Within 0.3 eV of their bottom, the conduction bands have minima at Γ (one valley).", "The sums count the calculated bands' states within 1.2 eV of the band edges, with BoltzTraP2's limit on the Fermi function's argument (fd._FD_XMAX) set to 60. For the second set, our script finds the mean squared velocity at each energy in bins of 0.005 meV, on up to eight randomly shifted k-meshes.", "BoltzTraP2 interpolated the bands from 269 k-points that symmetry leaves distinct, and misses further points near the edges by about 1 meV. The crystal's lattice planes lie up to 9.2 Å apart, so each k-point near a band edge was put on a line of 16 across the zone, at right angles to those planes. As a check, the sums were repeated with lines of half as many, with other random shifts. That changes the given tables of Seebeck coefficients and conductivities by 1% or less, with a coefficient's size taken as at least 86 μV/K and at most 500. A Seebeck mass is also null where the coefficient is under 10 μV/K in size."]}, "run_times": {"this_property": ["r²SCAN+SOC single point with band energies, 5 runs (21 atoms, 54 k-points): from 23 s (bands at 6 k-points) to 66 s (bands at 47 k-points) on 16 vCPUs (AMD EPYC), summing to 2.9 min.", "Gaussian-process model of a hybrid's correction to the bands, 3 runs: 1 to 2 s each on 4 vCPUs, summing to 5 s.", "HSE06+SOC single point with band energies, 4 runs (21 atoms, 16 k-points, light settings): from 3.0 min (bands at 6 k-points) to 4.8 min (bands at 9 k-points) on 32 vCPUs (AMD EPYC), summing to 15 min.", "r²SCAN+SOC single point with band energies, 3 runs (21 atoms, 54 k-points): from 2.9 min (bands at 74 k-points) to 5.4 min (bands at 73 k-points) on 16 vCPUs (Intel Xeon), summing to 13 min.", "BoltzTraP2, band interpolation and Boltzmann transport, 2 runs (21 atoms, 42 bands): 45 s (269 irreducible k-points) and 74 s (146 irreducible k-points) on 4 vCPUs (AMD EPYC).", "BoltzTraP2, band interpolation and search for valleys (21 atoms, 42 bands, 55 irreducible k-points): 3 s on 4 vCPUs (AMD EPYC).", "Together these used 12 vCPU-hours."]}}